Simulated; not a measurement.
{"formula": "RuAl2", "space_group": "I4/mmm", "property": "Raman spectrum", "method": {"name": "harmonic modes at Γ, from force constants by perturbation theory in r²SCAN", "program": "The DFT code, with our own scripts for the modes and their symmetries", "known_error": "In our tests on 8 metals, half of 23 measured Raman lines were met within 2.1%, but three were 13 to 15% off."}, "notes": ["The lines' areas aren't calculated.", "The k-points can move a metal's low modes far: in our tests a denser mesh raised one by half in one metal, and made a large imaginary one real in another.", "The remaining notes are on the crystal's structure and ground state.", "A real form can lie above another if it is made at high pressure or temperature. DFT can also misrank two forms, as r²SCAN puts rutile above anatase, and hcp Co above bcc."], "caution": "Some of these results are doubtful; see the notes after them.", "values": {"lines_allowed_by_symmetry": 2, "strongest_line_cm-1": null, "strongest_line_percent_of_area": null, "strongest_line_efficiency_1e-9_per_cm_per_sr": null, "total_efficiency_1e-9_per_cm_per_sr": null, "lines": [{"frequency_cm-1": 339, "symmetry": "Eg", "kinetic_energy_and_motion": "Al 100%"}, {"frequency_cm-1": 456, "symmetry": "A1g", "kinetic_energy_and_motion": "Al 100%"}], "optical_modes_by_where_symmetry_allows_them": {"Raman": "A1g + Eg", "infrared": "A2u + Eu"}}, "structure": {"cell": {"a": 3.122, "c": 8.445}, "sites": [["Ru", "2a", 0, 0, 0], ["Al", "4e", 0, 0, 0.3409]], "relaxed_in": "r²SCAN", "starting_structure": "a calculated one from the Materials Project"}, "ground_state": {"method": "r²SCAN", "program": "dft", "energy_above_hull_meV_per_atom": 20, "magnetic_order": "none"}, "notes_on_the_results": {"notes": ["In r²SCAN the crystal has no gap, so any laser would be in resonance.", "A separate calculation of its harmonic spectrum, by frozen waves, found no imaginary mode at its own wavevectors.", "The remaining notes are on the crystal's structure and ground state.", "The crystal lies 20 meV per atom above another structure of this formula, one from the Materials Project in space group Fddd.", "The ground state's bands, in r²SCAN, touch or overlap only slightly, and that functional can close a real gap."]}, "run_times": {"this_property": ["r²SCAN DFPT Γ-point phonons with their ground state (3 atoms, 5,400 k-points): 59 s on 16 vCPUs (Intel Xeon)."]}}